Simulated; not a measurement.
{"formula": "Sr2ZnOsO6", "space_group": "I4/m", "property": "band gap", "method": {"name": "HSE06, without phonons or spin–orbit coupling", "program": "dft", "known_error": "In our one test on a magnet of a 4d or 5d metal HSE06's gap was about 2 eV wider than the measured one, and in 44 magnetic insulators of 3d metals it missed by 0.7 eV on average."}, "notes": ["HSE06 with spin–orbit coupling isn't set up here for magnets.", "Spin–orbit coupling, which is left out, may change this gap.", "Coordinates of k are in the reciprocal axes of the conventional cell.", "The remaining notes are on the crystal's structure and ground state.", "Without a U, r²SCAN can turn an insulating oxide or halide with moments into a metal.", "The magnetic orders were compared without spin–orbit coupling, which is strong on Os, and can change which is lowest.", "r²SCAN can give a metal moments that are too large, or that the real one lacks, and can choose the wrong order."], "caution": "Some of these results are doubtful; see the notes after them.", "structure": {"cell": {"a": 5.544, "c": 8.029}, "sites": [["Sr", "4d", 0, 0.5, 0.25], ["Zn", "2a", 0, 0, 0], ["Os", "2b", 0, 0, 0.5], ["O", "4e", 0, 0, 0.2598], ["O", "8h", 0.2193, 0.299, 0]], "relaxed_in": "r²SCAN", "starting_structure": "a calculated one, made by putting other elements into a structure from the Materials Project or the Crystallography Open Database and relaxing it with the learned potential PET-OMat"}, "values": {"band_gap_eV": 0.48, "gap_type": "direct", "valence_top_at": "zone-boundary point k = (0, 0, 1)", "conduction_bottom_at": "zone-boundary point k = (0, 0, 1)", "least_direct_gap_eV": 0.48, "band_gap_with_spin_orbit_eV": null}, "ground_state": {"method": "r²SCAN", "program": "dft", "energy_above_hull_meV_per_atom": 0, "band_gap_eV": 0.0, "band_gap_with_spin_orbit_eV": 0.0, "magnetic_order": "ferromagnetic"}, "notes_on_the_results": {"notes": ["Both edges belong to the majority spin.", "HSE06 can hold up moments and open a false gap in a compound of a 4d or 5d metal that is really a metal, as many ruthenates and molybdates are.", "The remaining notes are on the crystal's structure and ground state.", "The Os ions lie on a symmetry axis and, by a rough count from the net moment, may have their d level partly filled. Uniform strains that split it led to no clearly lower state, but no run started from a Jahn–Teller distortion that alternates from ion to ion. So r²SCAN could have missed a gap that needs such a distortion, or an order of the orbitals or charges."]}, "run_times": {"this_property": ["HSE06 single point with band energies, 3 runs (10 atoms, 5×5×5 k-mesh, spin-polarised): from 22 s (bands at 7 k-points) to 28 s (bands at 3 k-points) on 16 vCPUs (AMD EPYC), summing to 73 s.", "PBEsol+U single point, 3 runs (10 atoms, 3×3×3 k-mesh, spin-polarised): 6 to 9 s each on 4 vCPUs, summing to 23 s.", "PBEsol+U search for the lowest filling of the orbitals (10 atoms, 3×3×3 k-mesh, spin-polarised, light settings): 89 s on 4 vCPUs (AMD EPYC 7R32).", "PBEsol+U single point (10 atoms, 3×3×3 k-mesh, spin-polarised): 8 s on 4 vCPUs (Intel Xeon 6975P-C).", "Together these used 27 vCPU-minutes."]}}